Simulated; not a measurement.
{"formula": "V8O15", "space_group": "P-1", "property": "surface energy and work function", "of": {"face": "(0 1 1)", "termination": "O, with O at 0.31 Å, O at 0.39 Å, 2 O at 0.63 Å and V at 0.74 Å beneath it as cut"}, "method": {"name": "r²SCAN on a slab", "program": "dft", "known_error": "In our r²SCAN tests on four faces of Fe and Ni, work functions were 0.25 to 1.0 eV too low, and Fe's mean surface energy matched measurement; other magnets' are untested."}, "notes": ["The slab was started in the crystal's magnetic order, and no other was tried at the face.", "The surface stress is rough: in our test on one face of a metal, it went from 0.8 to 1.9 N/m with the mesh and the thickness.", "The moments are sizes, for each element's outermost atoms, however deep those lie. Each is within a sphere whose radius is about 0.4 of its atom's shortest bond, so a change in that bond at the face changes the value by that alone.", "The cut isn't flat, but goes round some atoms.", "The cut breaks 18.0 V–O (1.86 to 2.18 Å) bonds per nm², for the two new faces together.", "The slab's atoms weren't shaken in DFT, so any distortion that orders the orbitals at the face may have been missed. In our tests with a U on six faces whose ions have a choice of orbitals, shaking lowered two surface energies, by 12 and 23%.", "The slab is bare and stoichiometric. A learned potential (PET-OMat) chose its cut and starting positions, from which r²SCAN relaxed it. A reconstruction may have been missed, and no other thickness was tried.", "The remaining notes are on the crystal's structure and ground state.", "Without a U, r²SCAN can turn an insulating oxide or halide with moments into a metal.", "r²SCAN can give a metal moments that are too large, or that the real one lacks, and can choose the wrong order."], "caution": "Some of these results are doubtful; see the notes after them.", "structure": {"cell": {"a": 5.439, "b": 6.974, "c": 13.36, "alpha": 102.49, "beta": 97.77, "gamma": 108.84}, "sites": [["V", "2i", 0.1753, 0.1788, 0.4512], ["V", "2i", 0.1852, 0.6818, 0.4549], ["V", "2i", 0.1912, 0.5004, 0.1928], ["V", "2i", 0.2168, 0.0067, 0.1907], ["V", "2i", 0.2746, 0.3409, 0.9418], ["V", "2i", 0.2636, 0.8376, 0.9375], ["V", "2i", 0.3262, 0.6486, 0.6811], ["V", "2i", 0.3141, 0.1576, 0.6867], ["O", "2i", 0.0028, 0.8682, 0.4201], ["O", "2i", 0.0327, 0.4987, 0.3198], ["O", "2i", 0.0794, 0.2076, 0.1559], ["O", "2i", 0.0857, 0.8292, 0.0544], ["O", "2i", 0.1245, 0.5261, 0.8908], ["O", "2i", 0.1437, 0.1457, 0.7871], ["O", "2i", 0.1972, 0.8465, 0.6079], ["O", "2i", 0.2148, 0.4685, 0.5235], ["O", "2i", 0.3218, 0.1872, 0.3422], ["O", "2i", 0.3462, 0.8092, 0.2426], ["O", "2i", 0.3758, 0.5086, 0.0792], ["O", "2i", 0.4032, 0.1355, 0.9767], ["O", "2i", 0.429, 0.8335, 0.8154], ["O", "2i", 0.4621, 0.4584, 0.7179], ["O", "2i", 0.4875, 0.2002, 0.5497]], "relaxed_in": "r²SCAN", "starting_structure": "a calculated one from the Materials Project", "slab": {"atoms": 138, "thickness_A": 15.4, "surface_cell": {"a": 5.44, "b": 16.35, "gamma": 91.6}}}, "values": {"surface_energy_J_per_m2": 1.11, "work_function_eV": 5.31, "tensile_surface_stress_averaged_over_directions_N_per_m": 0.3, "outer_atoms_move_out_from_slab_middle_A": {"O": -0.39}, "moment_within_spheres_of_topmost_atoms_μB": {"V": 0.75}, "their_moment_within_spheres_in_the_crystal_μB": {"V": 0.81}}, "ground_state": {"method": "r²SCAN", "program": "dft", "energy_above_hull_meV_per_atom": 1, "magnetic_order": "ferromagnetic"}, "notes_on_the_results": {"notes": ["Relaxing moves V atoms by up to 1.1 Å, so the values are of a face that has rearranged, and may no longer end as it was cut.", "In r²SCAN+U (U = 1 eV on V) the crystal is a metal. Here it's relaxed and cut without the U, which our slabs keep only for closed shells, or for magnets with a clear gap. The slab's d or f electrons may still have settled in other orbitals than the crystal's, which isn't checked directly.", "Another cut of this face gives 1.08 J/m²."]}, "run_times": {"this_property": ["The learned potential PET-OMat, first guess at the structure, which DFT may not use (46 atoms): 14 s on 4 vCPUs (AMD EPYC).", "The learned potential PET-OMat, screening and relaxations of candidate slabs, 5 runs: from 9 s (at most 96 atoms) to 10 min (at most 165 atoms, 9 faces) on 16 vCPUs (AMD EPYC), summing to 25 min.", "r²SCAN relaxation in a fixed cell, 5 runs (spin-polarised, cell with vacuum): from 4.0 min (46 atoms, 42 k-points, 16 steps) to 37 min (138 atoms, 21 k-points, 28 steps) on 16 vCPUs (AMD EPYC), summing to 70 min.", "r²SCAN single point, 3 runs (138 atoms, 40 k-points, spin-polarised, cell with vacuum): 5.6 to 9.8 min each on 32 vCPUs (AMD EPYC), summing to 21 min.", "r²SCAN single point, 5 runs (46 atoms, spin-polarised): from 2.0 min (80 k-points, cell with vacuum) to 5.5 min (560 k-points) on 16 vCPUs (AMD EPYC), summing to 20 min.", "Together these used 42 vCPU-hours.", "These runs were for 5 cuts of its faces together."]}}